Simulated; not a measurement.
{"formula": "NiPd3", "space_group": "P4/mmm", "property": "surface energy and work function", "of": {"face": "(1 0 0)", "termination": "half a plane of Pd, with NiPd at 1.37 Å beneath it as cut"}, "method": {"name": "r²SCAN on a slab", "program": "dft", "known_error": "In our r²SCAN tests on four faces of Fe and Ni, work functions were 0.25 to 1.0 eV too low, and Fe's mean surface energy matched measurement; other magnets' are untested."}, "notes": ["The slab was started in the crystal's magnetic order, and no other was tried at the face.", "The surface stress is rough: in our test on one face of a metal, it went from 0.8 to 1.9 N/m with the mesh and the thickness.", "The moments are sizes, for each element's outermost atoms, however deep those lie. Each is within a sphere whose radius is about 0.4 of its atom's shortest bond, so a change in that bond at the face changes the value by that alone.", "The cut leaves half of one plane on each side, and a face that ends in a whole plane can have very different values.", "The cut breaks 34.5 Pd–Pd (2.75 to 2.80 Å), 19.7 Ni–Pd (2.57 Å) and 4.9 Ni–Ni (2.75 Å) bonds per nm², for the two new faces together.", "The slab is bare and stoichiometric. A learned potential (PET-OMat) chose its cut and starting positions, from which r²SCAN relaxed it. A reconstruction may have been missed, and no other thickness was tried.", "The remaining notes are on the crystal's structure and ground state.", "r²SCAN can give a metal moments that are too large, or that the real one lacks, and can choose the wrong order."], "structure": {"cell": {"a": 2.747, "c": 7.396}, "sites": [["Ni", "1a", 0, 0, 0], ["Pd", "1b", 0, 0, 0.5], ["Pd", "2h", 0.5, 0.5, 0.2277]], "relaxed_in": "r²SCAN", "starting_structure": "a guess, made by putting other elements into another crystal's structure, and relaxing or resizing it with learned potentials", "slab": {"atoms": 32, "thickness_A": 11.0, "surface_cell": {"a": 2.75, "b": 14.79, "gamma": 90.0}}}, "values": {"surface_energy_J_per_m2": 1.86, "work_function_eV": 4.69, "tensile_surface_stress_averaged_over_directions_N_per_m": 1.1, "outer_atoms_move_out_from_slab_middle_A": {"Pd": -0.1}, "moment_within_spheres_of_topmost_atoms_μB": {"Pd": 0.32, "Ni": 1.18}, "their_moment_within_spheres_in_the_crystal_μB": {"Pd": 0.36, "Ni": 1.12}}, "ground_state": {"method": "r²SCAN", "program": "dft", "energy_above_hull_meV_per_atom": 0, "magnetic_order": "ferromagnetic"}, "notes_on_the_results": {"notes": ["Another cut of this face gives 1.89 J/m², as the mean of its two sides.", "Another cut of this face gives 1.85 J/m²."]}, "run_times": {"this_property": ["The learned potential PET-OMat, first guess at the structure, which DFT may not use (4 atoms): 9 s on 4 vCPUs (AMD EPYC).", "The learned potential PET-OMat, screening and relaxations of candidate slabs, 3 runs (at most 96 atoms): from 23 s (1 face) to 2.0 min (14 faces) on 16 vCPUs, summing to 3.1 min.", "r²SCAN relaxation in a fixed cell, 5 runs (spin-polarised, cell with vacuum): from 18 s (8 atoms, 196 k-points, 3 steps) to 3.3 min (32 atoms, 42 k-points, 5 steps) on 16 vCPUs (AMD EPYC), summing to 7.3 min.", "r²SCAN single point, 5 runs (spin-polarised): from 34 s (8 atoms, 1,920 k-points) to 3.9 min (32 atoms, 80 k-points, cell with vacuum) on 16 vCPUs (AMD EPYC), summing to 10 min.", "r²SCAN single point, 4 runs (spin-polarised): from 28 s to 61 s (both of those: 4 atoms, 3,600 k-points) on 4 vCPUs (AMD EPYC), summing to 3.2 min.", "Together these used 5.7 vCPU-hours.", "These runs were for 5 cuts of its faces together."]}}